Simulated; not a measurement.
{"formula": "Na3Np2TiS6", "space_group": "C2/m", "property": "effective masses", "method": {"name": "r²SCAN without spin–orbit coupling or phonons, as the bare bands' conductivity masses, averaged over each edge's carriers at 300 K", "program": "The DFT code and BoltzTraP2 26.3.1", "known_error": "Our tests don't cover masses that fail their checks, or that are from a gap under 0.1 eV."}, "notes": ["Carrier masses, by BoltzTraP2 on the DFT code's bands in r²SCAN without spin–orbit coupling, whose gap is 0.07 eV. They are averaged over the carriers in all of a band edge's valleys at 300 K, with one relaxation time, and over magnetic domains. Below, k is in the reciprocal axes of the conventional cell. The figures in these notes are only a guide, and aren't given as values.", "In reality an actinide's 5f bands are much changed by spin–orbit coupling and by correlation, which are left out, so the figures for any edge that is made of them are only a rough guide.", "The remaining notes are on the crystal's structure and ground state.", "A partly filled 5f shell has several states in r²SCAN, and a calculation can end in one that is up to 0.1 eV per atom above the lowest, with another gap and another ranking of the magnetic orders.", "The ground state's moments on neptunium are the spins alone, without the orbital moments that spin–orbit coupling brings. The real moments on neptunium, and their order, may be quite different, or they may vanish.", "r²SCAN puts the filled 5f levels of neptunium too high and the empty ones too low, so the real gap may be much wider than r²SCAN's.", "r²SCAN can choose the wrong magnetic order, or give one to a crystal that really has none."], "caution": "Some of these results are doubtful; see the notes after them.", "values": {"electron_mass_mₑ": null, "hole_mass_mₑ": null}, "structure": {"cell": {"a": 6.8, "b": 11.839, "c": 7.026, "beta": 109.16}, "sites": [["Na", "2a", 0, 0, 0], ["Na", "4g", 0, 0.3336, 0], ["Np", "4h", 0, 0.1651, 0.5], ["Ti", "2d", 0, 0.5, 0.5], ["S", "4i", 0.263, 0, 0.7257], ["S", "8j", 0.2289, 0.3452, 0.7253]], "relaxed_in": "r²SCAN", "starting_structure": "a calculated one from the Alexandria database"}, "ground_state": {"method": "r²SCAN", "program": "dft", "energy_above_hull_meV_per_atom": 29, "magnetic_order": "ferromagnetic", "kind_of_order_is_decided_in_this_method": false}, "notes_on_the_results": {"notes": ["Electrons, whose edge lies at the zone-boundary point k = (0, 1, 0): 0.21 mₑ along b, 0.79 at 12° from the normal to the bc plane and 2.01 at 12° from c, with a harmonic mean of 0.46. Their density-of-states mass, that of one band with both spins which would hold as many carriers as all their valleys do, is 0.47 mₑ. At the edge's own wavevector, the next band of its spin lies 0.56 eV higher. Among the states within 0.1 eV of the edge, that vertical distance falls to about 0.33 eV. The other spin's edge lies about 0.66 eV higher.", "Holes, whose edge lies at Γ: 0.92 mₑ along b, 1.14 at 2° from a and 9.23 at 2° from the normal to the ab plane, with a harmonic mean of 1.45. Their density-of-states mass, that of one band with both spins which would hold as many carriers as all their valleys do, is 1.17 mₑ. At the edge's own wavevector, the next band of its spin lies 0.19 eV lower. Among the states within 0.1 eV of the edge, that vertical distance falls to about 0.08 eV. The other spin's edge lies about 2.04 eV lower.", "With a gap under 0.1 eV the masses are unsure, since a slight error in the levels could close it, or change a light mass greatly.", "The remaining notes are on the crystal's structure and ground state.", "The magnetic order is undecided, since an order that lay near or below parallel spins in rougher runs has no final run on this structure.", "The gap depends on the magnetic order: on the k-points of the final runs in r²SCAN, an order with opposed spins at +16.8 meV per Np or Ti atom has a gap of about 0.4 eV, where the given order has none.", "A distortion to a lower symmetry strains the crystal by up to 0.5% and shifts atoms by up to 0.04 Å, which is averaged out in the structure that is given."]}, "run_times": {"this_property": ["r²SCAN single point with band energies, 5 runs (12 atoms, 384 k-points, spin-polarised): from 5.4 min (bands at 263 k-points) to 11 min (bands at 320 k-points) on 16 vCPUs, summing to 36 min.", "BoltzTraP2, band interpolation and Boltzmann transport (12 atoms, 6 bands, 625 irreducible k-points): 8 s on 4 vCPUs (AMD EPYC).", "Together these used 9.6 vCPU-hours."]}}